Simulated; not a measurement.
{"formula": "K", "space_group": "Cmcm", "property": "plasma frequency and Fermi velocity", "method": {"name": "r²SCAN", "program": "The DFT code and BoltzTraP2 26.3.1", "known_error": "In our tests on 28 metals, its plasma frequencies missed the measured ones by 13% in the median and were mostly too high, most of all in the magnets Fe and FeSn, at 1.7 and 2.6 times the measured."}, "notes": ["BoltzTraP2 interpolated the bands from 915 irreducible k-points. The sums over the Fermi surface are at 300 K, without spin–orbit coupling. The plasma frequency is Drude's, unscreened. All electrons are taken to have one mean free path λ, which isn't calculated. Correlations that make electrons heavier are left out.", "The remaining notes are on the crystal's structure and ground state.", "The crystal's structure is within 0.1 Å of space group P6_3/mmc."], "values": {"plasma_frequency_eV": 4.28, "rms_fermi_velocity_1e5_m_per_s": 8.56, "resistivity_times_mean_free_path_1e-16_ohm_m2": 23.0, "lowest_plasma_frequency_eV": 4.27, "highest_plasma_frequency_eV": 4.29, "resistivity_times_mean_free_path_along_best_axis_1e-16_ohm_m2": 22.8, "resistivity_times_mean_free_path_along_worst_axis_1e-16_ohm_m2": 23.3}, "measured": ["Measured on K (Im-3m): plasma energy 3.84 eV (300 K, extrapolated from infrared, Drude fit from infrared).", "Measured on K (Im-3m): plasma energy 3.9 eV.", "Measured on K (bcc, Im-3m): plasma energy 3.72 eV (optical)."], "structure": {"cell": {"a": 4.791, "b": 8.218, "c": 15.599}, "sites": [["K", "4a", 0, 0, 0], ["K", "4c", 0, 0.3381, 0.25]], "relaxed_in": "r²SCAN", "starting_structure": "a calculated one from the Materials Project"}, "ground_state": {"method": "r²SCAN", "program": "dft", "energy_above_hull_meV_per_atom": 0, "magnetic_order": "none"}, "notes_on_the_results": {"notes": ["The plasma frequency is 4.29 eV along b, 4.29 along a and 4.27 along c, with a root mean square of 4.28. On their own k-mesh, these sums have 0.74 states per eV and atom at the Fermi level.", "The resistivity times λ is 22.8 × 10⁻¹⁶ Ω m² along b, 22.8 along a and 23.3 along c, with a harmonic mean of 23.0.", "The remaining notes are on the crystal's structure and ground state.", "The crystal's relaxation began in space group Pnma with 8 atoms in the primitive cell, and ended within 0.03 Å of the higher symmetry of space group Cmcm."]}, "run_times": {"this_property": ["r²SCAN single point with band energies, 2 runs (4 atoms, 192 k-points): 24 s (bands at 62 k-points) and 26 s (bands at 138 k-points) on 4 vCPUs (Intel Xeon).", "r²SCAN single point with band energies, 5 runs (4 atoms, 192 k-points): from 8 s (bands at 333 k-points) to 12 s (bands at 915 k-points) on 16 vCPUs (AMD EPYC), summing to 49 s.", "BoltzTraP2, band interpolation and Boltzmann transport, 4 runs (4 atoms, 5 bands): from 4 s (333 irreducible k-points) to 8 s (915 irreducible k-points) on 4 vCPUs (AMD EPYC), summing to 22 s.", "Together these used 18 vCPU-minutes."]}}